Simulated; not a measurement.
{"formula": "Cs2Hg2PtBr8", "space_group": "C2/m", "property": "orbital make-up of the electronic states", "method": {"name": "r²SCAN+rVV10, with Löwdin's projections of the states", "program": "our DFT code", "known_error": "In our tests on 61 crystals, our DFT code and VASP agreed within 0.05 eV on a centre and 1 point on a share nine times in ten, but another choice of orbitals often changes a share by 10 to 60% of itself, and typically moves a centre by 0.1 eV, or by 0.3 for an early metal's d and 0.7 for a metal's p."}, "notes": ["Our DFT code projects the states on free atoms' orbitals, made orthogonal by Löwdin's method, and our own script averages over energy, so counts and shares are approximate.", "A shell's centre is the mean energy of the middle 80% of its filled states, over all its element's atoms, and its marks are the means around their 10% and 90% points. Its count includes its share of the bonds, so a formally empty shell has one too.", "Energies are from the valence-band top, and states are counted down to −12 eV, or −17 for Cs 5p, Hg 5d and Br 4p. A shell may have gaps between its marks, so its centre is a mean and needn't be a level. Weight in a distant band can pull a mark far out, and the centre too.", "The shares of the highest filled and the lowest empty state are means over any states that are degenerate with them. Those within 0.3 eV can differ, since a flatter band nearby can outweigh that state.", "The rest of the states lies in shells that aren't named, such as most elements' outer s, or in no orbital, as between the atoms. At the lowest empty state it is so large that the named shells are a poor description. Most metals' empty p shells aren't projected on, so their neighbours' counts and shares take in part of that weight.", "The empty d shell of Cs isn't projected on, so the other atoms' shares take in part of that weight.", "The remaining notes are on the crystal's structure and ground state.", "In our tests on compounds of Rh, Ir, Pd, Pt or Au with oxygen or a halogen, the gap in r²SCAN+rVV10 was typically 30 to 50% narrower than HSE06's, which may itself be too wide.", "With spin–orbit coupling a gap in r²SCAN+rVV10 is usually too narrow, so it needn't be nearer the real one than the gap without."], "values": {"filled_shells": {"Cs 5p": {"electrons_per_atom": 6.0, "centre_eV": -7.18, "lower_mark_eV": -7.3, "upper_mark_eV": -6.8}, "Hg 5d": {"electrons_per_atom": 9.9, "centre_eV": -6.4, "lower_mark_eV": -7.1, "upper_mark_eV": -5.5}, "Pt 5d": {"electrons_per_atom": 8.8, "centre_eV": -1.39, "lower_mark_eV": -4.3, "upper_mark_eV": 0.0}, "Br 4p": {"electrons_per_atom": 5.5, "centre_eV": -2.26, "lower_mark_eV": -4.5, "upper_mark_eV": -0.8}}, "shares_within_0.3_eV_of_the_valence_band_top_percent": {"Pt 5d": 60, "Br 4p": 35, "Hg 5d": 1, "the rest": 4}, "shares_within_0.3_eV_of_the_conduction_band_bottom_percent": {"Br 4p": 41, "Pt 5d": 20, "Hg 5d": 2, "the rest": 37}, "shares_of_the_highest_filled_state_percent": {"Pt 5d": 58, "Br 4p": 41, "the rest": 1}, "shares_of_the_lowest_empty_state_percent": {"Br 4p": 33, "Hg 5d": 4, "Pt 5d": 1, "the rest": 62}}, "structure": {"cell": {"a": 12.356, "b": 7.148, "c": 10.469, "beta": 111.46}, "sites": [["Cs", "4i", 0.3891, 0, 0.1695], ["Hg", "4i", 0.1288, 0, 0.3979], ["Pt", "2a", 0, 0, 0], ["Br", "4i", 0.0873, 0, 0.692], ["Br", "4i", 0.3442, 0, 0.5071], ["Br", "8j", 0.1281, 0.24, 0.1444]], "relaxed_in": "r²SCAN+rVV10", "starting_structure": "a calculated one, made by putting other elements into a structure from the Materials Project or the Crystallography Open Database and relaxing it with the learned potential PET-OMat"}, "ground_state": {"method": "r²SCAN+rVV10", "program": "our DFT code", "energy_above_hull_meV_per_atom": 21, "magnetic_order": "none"}, "notes_on_the_results": {"notes": ["The highest energy at which Cs 5p holds most of the states is −7.04 eV, with no empty range between that and the next filled states.", "These states are calculated without spin–orbit coupling, which would split Br 4p, Cs 5p, Hg 5d and Pt 5d."]}, "run_times": {"this_property": ["Our DFT code, r²SCAN+rVV10 single point with density of states (13 atoms, 48 k-points, 486-point k-mesh for the density of states): 45 s on 16 vCPUs (Intel Xeon)."]}}